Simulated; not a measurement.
{"title": "HF breaking the Ge–Ge back bond of (*Ge)₂GeF₂, with NH₃ as the proton's relay, on Ge(100)-(2×1), with one H on each dimer atom (after 1 HF)", "sort": "cleavage of a back bond", "process": "chemical etching, by neutral molecules or atoms in a vacuum, with no ions, light or solvent", "equation": "(*Ge)₂GeF₂ + HF(g) + NH₃(g) → (*Ge)GeF₃ + *GeH + NH₃(g)", "notation": "A star marks an atom that is bound to the rest of the solid, a dot a dangling bond, and (g) one molecule or atom in the gas.", "surface": "Ge(100)-(2×1), with one H on each dimer atom. On the reacting Ge atom, F took the place of H. The surface had already been through (*Ge)₂(*GeH)GeF + HF(g) → (*Ge)₂GeF₂ + *GeH₂. Each earlier step gave the lowest such product that a search found, whatever its barrier.", "molecules": ["HF, hydrogen fluoride", "NH₃, ammonia"], "series": [{"series": "A molecule breaks one of a surface atom's bonds (the etchant: HF; the surface: Ge(100)-(2×1), with one H on each dimer atom; the site: 1; the bond: to *Ge (a back bond); the atom's end groups: F₂; the atom's bonds to the solid: 2; the earlier steps: 1 × HF)", "what_changes": "the proton's relay", "here": "NH₃"}, {"series": "A molecule breaks one of a surface atom's bonds (the etchant: HF; the proton's relay: NH₃; the atom's end groups: F₂; the atom's bonds to the solid: 2; the earlier steps: 1 × HF; the kind of bond: one to the solid)", "what_changes": "the surface and its site, and where an atom has unlike bonds the one that breaks", "here": "Ge(100)-(2×1), with one H on each dimer atom; site 1; (*Ge)₂GeF₂; bond to *Ge (a back bond)"}, {"series": "A molecule breaks one of a surface atom's bonds (the etchant: HF; the proton's relay: NH₃; the surface: Ge(100)-(2×1), with one H on each dimer atom; the site: 1; the atom's end groups at first: F; the kind of bond: one to the solid; the earlier steps' gas: HF)", "what_changes": "the number of earlier steps on that atom, and where an atom has unlike bonds the one that breaks", "here": "1, (*Ge)₂GeF₂, bond to *Ge (a back bond)"}], "method": {"slab": "The slab was cut from the bulk crystal, with 7 atomic layers and an H-capped back. The lowest 2 layers and their H are held. For this record DFT relaxed all but the 32 held atoms of the slab's 82 (Ge₅₆H₂₄F₂), in a periodic cell of 11.31 by 11.31 Å at 90° (1.28 nm²) that is 27.5 Å high. The cell's sides and the held atoms' places were set beforehand, with our DFT code, another plane-wave PAW code.", "dft": "Plane-wave PAW DFT in VASP 6.6.1, with a cutoff of 500 eV, a 2×2 mesh of k-points shifted from Γ by 0.5 and 0.5 of a step, Gaussian smearing of 0.01 eV and a dipole correction. Each gas is one molecule in a box, at the same cutoff. The PAW datasets are VASP's F_GW_new, Ge_GW, Ge_d, H_GW and N_GW_new, whose projectors are applied in real space on slabs. Of an element's two, the one with the d shell as valence is for its atoms in the bonds that the search named, those that leave, those bound to N, O or F before the step, and a gas's. Structures were converged on r²SCAN+rVV10's own forces, to 0.045 eV/Å unless a doubt says otherwise, by our optimiser, in which a learned potential only chooses the next point. Each energy is then a single point from a fresh start, with its total moment held at a whole number. Where a closed shell on a slab had orbitals that polarise easily, or a narrow gap, a start with opposed moments was tried too, and a triplet if that won, if the gap was narrow or, in r²SCAN+rVV10, if one atom had filled and empty levels close together. A molecule with a small gap was tried at other total moments. Other methods began from r²SCAN+rVV10's moments, and on a slab kept an open shell's total. The lowest state is given, and that search can miss a lower one. The values in HSE06-D3(BJ), rev-vdW-DF2 and RPBE are such single points on r²SCAN+rVV10's structures, and not those methods' own minima or saddles. RPBE has no dispersion term, so can put a state that dispersion binds, as it does a large adsorbed molecule, far too high. Short launches in RPBE start each run, seed its spins, and print the charges of r²SCAN+rVV10's orbitals, which they then hold still. Their energies and forces, of which VASP can warn, aren't used. HSE06's exact exchange is on VASP's coarser grid (PRECFOCK = Fast), which by an estimate puts about 1% of such cases off by 0.02 to 0.05 eV, or over 10% of a small value.", "search": "Paths were searched with the potential PET-MAD (PET-MAD-S 1.6, learned from r²SCAN without spin), with D3(BJ) added. From 2 choices of reacting atoms it relaxed 158 poses with the bonds half made, tried to climb from 8 of them to saddles, and drove the bonds from 16 other starts, and found 12 paths, repeats included. 5 of the lowest paths were then tried in DFT. The record gives one that runs downhill from the gas if there is one, and otherwise the lowest, preferring those without side reactions. Each saddle has a negative curvature in DFT, and was followed down on both sides. A lower path, or another reaction altogether, may exist. Any barrier between the gas and the path's start wasn't searched for in DFT. Beside those counts, a second search from 25 new starts, with another learned potential, offered DFT two further paths. The path that is given came from it. The lowest product was also sought by a second search, from new starts.", "clusters": "A value “on a cluster” is the slab's in HSE06-D3(BJ), plus the named method's less HSE06-D3(BJ)'s on H16F3Ge6N, which is cut from each structure around the reacting atoms, with H on its 11 cut bonds. A gas is its own cluster. Those runs are PySCF's, all-electron and scalar-relativistic (X2C), with density fitting and no counterpoise correction. The functionals are in x2c-TZVPPall with added diffuse functions, and the VV10 and rVV10 terms are evaluated on densities that were converged without them. Whatever the cluster leaves out, such as most of a molecule's binding by dispersion, stays the hybrid's. As a test of the cut, the change from r²SCAN+rVV10 to HSE06-D3(BJ) in the barrier differs by 0.02 eV between cluster and slab, or 1% of that value. In six steps of deposition, ωB97M-V's values on a cluster lay a mean 0.07 eV (6%) from its values on the whole slab in our DFT code, mostly binding more, and 0.19 eV (25%) for one adsorption.", "zero_point_terms": "They are harmonic, from the vibrations of 15 atoms at and around the reacting bonds, with all the others held. DFT's are from central differences of 0.03 Å, which soften the turning of an X–H, so that a free H₂'s or HF's reads up to about 200i cm⁻¹. "}, "known_errors": ["Where 17 saddles from the same search were set against experiments, mostly for small molecules on silicon and metals, r²SCAN+rVV10's energy from the gas was off by 0.38 eV on average (70% of their mean size), and too low in 16. Against seven measured activation energies of eliminations from silanes, halodisilanes and germanes in the gas, r²SCAN+rVV10 with zero-point terms was off by 0.18 eV on average (8%), and missed our mark on the changes between like reactions (0.28 eV off, or about 100% of their mean size). On those molecules ωB97M-V (7%) and CCSD(T) (5%) met our marks. The highest step of one atom's removal didn't predict the measured activation energies of eight whole etches of Si and SiO₂, and missed our mark. Three of those, all by halogens or their atoms, had a stage for which no path to a stable product was found, and the other five were off by 0.8 eV on average (about 80%). These checks, and any counts of repeated searches, are from calculations in our DFT code, another code. The quickest 26 of 28 steps that were searched afresh in both codes had the same sort of outcome, though in one a search found only a part of the path. Their r²SCAN+rVV10 barriers and other energies differed by a mean 0.018 eV (under 2%), and by at most 0.05 eV but for two reaction energies (0.13 and 0.28 eV), whose searches probably found different products. The other 2 weren't compared.", "In a random 44 steps with a whole barrier, a harder search from another seed moved that by a mean 0.04 eV (3%), and lowered no highest saddle by over 0.05 eV, but in two it found only a barrier 0.3 or 0.5 eV (5 or 48%) higher. Of eight with a partial or stray path, it lowered one by 1.05 eV (75% of those barriers' mean). Of 11 with no barrier, it gave a saddle in one. ", "Energies are electronic ones, extrapolated to no smearing, with no zero-point, thermal or entropy terms and no spin–orbit coupling. They hold for this slab and coverage, and the slab's size wasn't varied for this case.", "A surface that earlier steps prepared may not be in its lowest form. "], "reacting_bonds": {"mechanism_searched": "The reacting Ge atom gains F, and the Ge atom from which it parts gains H. The proton goes by way of NH₃, which takes it and gives up one of its own.", "site_and_mechanism": "by a relay", "bonds_to_form": ["Ge49–F83", "N85–H84", "Ge41–H86"], "bonds_to_break": ["F83–H84", "N85–H86", "Ge49–Ge41"]}, "outcome": "Two saddles were found on the path.", "values": [{"quantity": "barrier", "definition": "The energy of saddle 2 less that of the path's start. It's the path's largest rise from a minimum to a later saddle.", "eV": {"r²SCAN+rVV10": 1.46, "HSE06-D3(BJ)": 1.59, "rev-vdW-DF2": 1.45, "RPBE": 1.39, "ωB97M-V on a cluster": 1.58}, "agreement": "The slab's 3 methods with dispersion span 0.14 eV, or 10% of r²SCAN+rVV10's value.", "zero_point_term_to_add_eV": {"r²SCAN+rVV10": -0.09}}, {"quantity": "saddle's energy from the gas", "definition": "The energy of saddle 2 less that of the reactants apart. It's negative where the saddle lies below the gas's level.", "eV": {"r²SCAN+rVV10": 0.21, "HSE06-D3(BJ)": 0.5, "rev-vdW-DF2": 0.3, "RPBE": 1.07, "ωB97M-V on a cluster": 0.52}, "agreement": "The slab's 3 methods with dispersion agree on the sign, and span 0.29 eV, or 138% of r²SCAN+rVV10's value. RPBE, without dispersion, has the same sign as r²SCAN+rVV10.", "zero_point_term_to_add_eV": {"r²SCAN+rVV10": 0.05}}, {"quantity": "reverse barrier", "definition": "The energy of saddle 2 less that of the path's end. It's the largest such rise on the way back from the path's end.", "eV": {"r²SCAN+rVV10": 0.66, "HSE06-D3(BJ)": 0.74, "rev-vdW-DF2": 0.6, "RPBE": 0.74, "ωB97M-V on a cluster": 0.9}, "agreement": "The slab's 3 methods with dispersion span 0.14 eV, or 21% of r²SCAN+rVV10's value.", "zero_point_term_to_add_eV": {"r²SCAN+rVV10": -0.01}}, {"quantity": "adsorption energy", "definition": "The energy of the path's start less that of the reactants apart. It's negative where the gas binds, before it reacts. Only places near the reacting sites were searched.", "eV": {"r²SCAN+rVV10": -1.26, "HSE06-D3(BJ)": -1.09, "rev-vdW-DF2": -1.16, "RPBE": -0.32, "ωB97M-V on a cluster": -1.06}, "agreement": "The slab's 3 methods with dispersion agree on the sign, and span 0.17 eV, or 13% of r²SCAN+rVV10's value. RPBE, without dispersion, has the same sign as r²SCAN+rVV10.", "zero_point_term_to_add_eV": {"r²SCAN+rVV10": 0.14}}, {"quantity": "reaction energy", "definition": "The energy of the products apart less that of the reactants apart. It's negative where the step releases energy. The surface after was relaxed from this path's end, and may not be in its lowest form.", "eV": {"r²SCAN+rVV10": -0.13, "HSE06-D3(BJ)": 0.06, "rev-vdW-DF2": 0.0, "RPBE": 0.29, "ωB97M-V on a cluster": -0.09}, "agreement": "The slab's 3 methods with dispersion disagree on the sign, and span 0.19 eV, or 146% of r²SCAN+rVV10's value. RPBE, without dispersion, has the opposite sign to r²SCAN+rVV10.", "zero_point_term_to_add_eV": {"r²SCAN+rVV10": 0.01}}, {"quantity": "reaction energy before anything leaves", "definition": "The energy of the path's end less that of the reactants apart.", "eV": {"r²SCAN+rVV10": -0.45, "HSE06-D3(BJ)": -0.23, "rev-vdW-DF2": -0.3, "RPBE": 0.34, "ωB97M-V on a cluster": -0.38}, "agreement": "The slab's 3 methods with dispersion agree on the sign, and span 0.22 eV, or 49% of r²SCAN+rVV10's value. RPBE, without dispersion, has the opposite sign to r²SCAN+rVV10.", "zero_point_term_to_add_eV": {"r²SCAN+rVV10": 0.06}}, {"quantity": "desorption energy of what leaves", "definition": "The energy of the products apart less that of the path's end. It includes the surface's relaxation afterwards, and no barrier to it was searched for.", "eV": {"r²SCAN+rVV10": 0.32, "HSE06-D3(BJ)": 0.3, "rev-vdW-DF2": 0.3, "RPBE": -0.04, "ωB97M-V on a cluster": 0.3}, "agreement": "The slab's 3 methods with dispersion agree on the sign, and span 0.02 eV, or 6% of r²SCAN+rVV10's value. RPBE, without dispersion, has the opposite sign to r²SCAN+rVV10.", "zero_point_term_to_add_eV": {"r²SCAN+rVV10": -0.06}}], "rate_constants": {"about": "log₁₀ of rates in s⁻¹ over one saddle at one site, by harmonic transition-state theory. Each takes its method's energies, and r²SCAN+rVV10's quantum vibrations of the atoms that the zero-point terms cover, with those under 50 cm⁻¹ raised to that. The spread is that of the methods with dispersion. It isn't the whole error, since tunnelling, other paths, anharmonic motion and the other atoms' entropy are left out. None is given where a barrier is too low for the theory, or from a molecule that the method binds by under 3kT. They haven't been checked against measurements, and aren't rates of growth or etching.", "tables": [{"of": "From the path's start over saddle 2. The molecule can desorb instead, so this doesn't rank gases by how readily they react.", "rates": [{"celsius": 25, "log10_per_second": {"r²SCAN+rVV10": -11.1, "HSE06-D3(BJ)": -13.3, "rev-vdW-DF2": -10.9, "RPBE": -9.9, "ωB97M-V on a cluster": -13.1}, "spread_in_decades": 2.4}, {"celsius": 250, "log10_per_second": {"r²SCAN+rVV10": -1.1, "HSE06-D3(BJ)": -2.4, "rev-vdW-DF2": -1.0, "RPBE": -0.4, "ωB97M-V on a cluster": -2.2}, "spread_in_decades": 1.4}, {"celsius": 600, "log10_per_second": {"r²SCAN+rVV10": 4.3, "HSE06-D3(BJ)": 3.5, "rev-vdW-DF2": 4.3, "RPBE": null, "ωB97M-V on a cluster": 3.6}, "spread_in_decades": 0.8}]}, {"of": "Backwards from the path's end over saddle 2. The molecule can desorb instead, so this doesn't rank gases by how readily they react.", "rates": [{"celsius": 25, "log10_per_second": {"r²SCAN+rVV10": 1.0, "HSE06-D3(BJ)": -0.4, "rev-vdW-DF2": 2.0, "RPBE": null, "ωB97M-V on a cluster": -3.2}, "spread_in_decades": 5.2}, {"celsius": 250, "log10_per_second": {"r²SCAN+rVV10": 5.6, "HSE06-D3(BJ)": 4.8, "rev-vdW-DF2": 6.1, "RPBE": null, "ωB97M-V on a cluster": 3.2}, "spread_in_decades": 2.9}, {"celsius": 600, "log10_per_second": {"r²SCAN+rVV10": 8.0, "HSE06-D3(BJ)": 7.5, "rev-vdW-DF2": 8.3, "RPBE": null, "ωB97M-V on a cluster": 6.6}, "spread_in_decades": 1.7}]}]}, "notes": ["Where two minima follow each other on the path, the saddle between them wasn't located. They can differ in conformation or in bonding.", "A separate search over sites and conformers found no product of this equation alone that lies more than 0.05 eV below this path's."], "states": {"about": "All of these are r²SCAN+rVV10's, unless a key names another method. An atom's number is its place in the cell, and a bonded neighbour is any atom within about 1.3 times the sum of the covalent radii, which at a saddle can be a mere contact. Energies count from the surface before the step, with any arriving gas far away. An imaginary wavenumber is from DFT's curvature along a direction that the optimiser's model gave, so its size is roughly a lower limit. Stiff vibrations are the harmonic ones above 1300 cm⁻¹, of the atoms around the reacting bonds alone. A slab's gap and edges are those of the whole thin slab at its k-points, surface states and underside included, so they aren't the material's own. Those points omit Γ, so they can overstate even the slab's gap, and serve only to compare states. Where a molecule has no bound empty level, its LUMO is a state of its box. The dipole is the whole cell's, and is positive where its positive end is on top. Bader's charges are left out where their basins were doubtful, and on a slab with covalent bonds between like atoms, where their signs can mislead. Hirshfeld's are on another scale, and are usually several times smaller. ", "in_order": [{"state": "the surface before the step", "is": "a minimum", "lengths_Å": {"Ge49–Ge41": 2.43}, "stiff_vibrations_per_cm": [2094], "bonded_neighbours_Å": {"Ge41": "Ge49 2.43, Ge56 2.44, Ge36 2.45, Ge33 2.47", "Ge49": "F81 1.75, F80 1.77, Ge42 2.43, Ge41 2.43"}, "hirshfeld_charges_e": {"Ge41": -0.01, "Ge49": 0.33}, "gap_eV": {"r²SCAN+rVV10": 1.47, "HSE06-D3(BJ)": 1.84}, "band_edges_from_the_vacuum_eV": {"r²SCAN+rVV10": {"highest_filled": -5.26, "lowest_empty": -3.79}, "HSE06-D3(BJ)": {"highest_filled": -5.46, "lowest_empty": -3.62}}, "dipole_e_Å": -0.27}, {"state": "the first arriving gas", "is": "a molecule of HF", "lengths_Å": {"F83–H84": 0.92}, "stiff_vibrations_per_cm": [4055], "bonded_neighbours_Å": {"F83": "H84 0.92", "H84": "F83 0.92"}, "hirshfeld_charges_e": {"F83": -0.22, "H84": 0.22}, "homo_lumo_gap_eV": {"r²SCAN+rVV10": 9.72, "HSE06-D3(BJ)": 10.73}}, {"state": "the second arriving gas", "is": "a molecule of NH₃", "lengths_Å": {"N85–H86": 1.01}, "stiff_vibrations_per_cm": [1663, 1665, 3449, 3570, 3574], "bonded_neighbours_Å": {"N85": "H87 1.01, H86 1.01, H88 1.01", "H86": "N85 1.01"}, "hirshfeld_charges_e": {"N85": -0.3, "H86": 0.1}, "homo_lumo_gap_eV": {"r²SCAN+rVV10": 6.21, "HSE06-D3(BJ)": 6.75}}, {"state": "the path's start", "is": "a minimum", "energy_eV": -1.26, "lengths_Å": {"Ge49–F83": 4.38, "N85–H84": 1.42, "Ge41–H86": 3.98, "F83–H84": 1.05, "N85–H86": 1.02, "Ge49–Ge41": 2.44}, "bonded_neighbours_Å": {"Ge41": "Ge49 2.44, Ge56 2.44, Ge36 2.44, Ge33 2.48", "Ge49": "F81 1.77, F80 1.79, Ge41 2.44, Ge42 2.44", "F83": "H84 1.05", "H84": "F83 1.05", "N85": "H88 1.01, H86 1.02, H87 1.02", "H86": "N85 1.02"}, "hirshfeld_charges_e": {"Ge41": 0.0, "Ge49": 0.32, "F83": -0.23, "H84": 0.09, "N85": -0.17, "H86": 0.13}, "gap_eV": {"r²SCAN+rVV10": 1.45, "HSE06-D3(BJ)": 1.82}, "dipole_e_Å": 0.19}, {"state": "saddle 1", "is": "a saddle", "energy_eV": -0.86, "lengths_Å": {"Ge49–F83": 2.13, "N85–H84": 1.21, "Ge41–H86": 4.38, "F83–H84": 1.21, "N85–H86": 1.02, "Ge49–Ge41": 2.48}, "angles_deg": {"H84–F83–Ge49": 111, "Ge41–Ge49–F83": 82, "F83–H84–N85": 175, "H86–N85–H84": 112, "N85–H86–Ge41": 85, "Ge49–Ge41–H86": 70}, "bonded_neighbours_Å": {"Ge41": "Ge56 2.45, Ge36 2.46, Ge33 2.48, Ge49 2.48", "Ge49": "F80 1.77, F81 1.79, F83 2.13, Ge41 2.48, Ge42 2.48", "F83": "H84 1.21, Ge49 2.13", "H84": "F83 1.21, N85 1.21", "N85": "H88 1.01, H86 1.02, H87 1.02, H84 1.21", "H86": "N85 1.02"}, "hirshfeld_charges_e": {"Ge41": 0.01, "Ge49": 0.35, "F83": -0.24, "H84": 0.1, "N85": -0.11, "H86": 0.14}, "gap_eV": {"r²SCAN+rVV10": 1.42, "HSE06-D3(BJ)": 1.79}, "dipole_e_Å": 0.46}, {"state": "intermediate 1", "is": "a minimum", "energy_eV": -0.88, "lengths_Å": {"Ge49–F83": 1.99, "N85–H84": 1.13, "Ge41–H86": 4.32, "F83–H84": 1.34, "N85–H86": 1.02, "Ge49–Ge41": 2.48}}, {"state": "intermediate 2", "is": "a minimum", "energy_eV": -0.99, "lengths_Å": {"Ge49–F83": 1.8, "N85–H84": 1.02, "Ge41–H86": 4.15, "F83–H84": 2.0, "N85–H86": 1.02, "Ge49–Ge41": 2.42}}, {"state": "saddle 2", "is": "a saddle", "energy_eV": 0.21, "lengths_Å": {"Ge49–F83": 1.75, "N85–H84": 1.01, "Ge41–H86": 1.73, "F83–H84": 2.57, "N85–H86": 1.51, "Ge49–Ge41": 3.69}, "angles_deg": {"H84–F83–Ge49": 107, "Ge41–Ge49–F83": 62, "F83–H84–N85": 96, "H86–N85–H84": 105, "N85–H86–Ge41": 156, "Ge49–Ge41–H86": 47}, "imaginary_wavenumber_per_cm": 853, "stiff_vibrations_per_cm": [1607, 1633, 2033, 3415, 3545, 3578], "bonded_neighbours_Å": {"Ge41": "H86 1.73, Ge36 2.45, Ge56 2.45, Ge33 2.49", "Ge49": "F80 1.75, F83 1.75, F81 1.76, Ge42 2.44", "F83": "Ge49 1.75", "H84": "N85 1.01", "N85": "H84 1.01, H88 1.01, H87 1.02", "H86": "Ge41 1.73"}, "hirshfeld_charges_e": {"Ge41": -0.02, "Ge49": 0.46, "F83": -0.21, "H84": 0.13, "N85": -0.16, "H86": 0.0}, "gap_eV": {"r²SCAN+rVV10": 1.41, "HSE06-D3(BJ)": 1.77}, "dipole_e_Å": 0.01}, {"state": "the path's end", "is": "a minimum", "energy_eV": -0.45, "lengths_Å": {"Ge49–F83": 1.75, "N85–H84": 1.02, "Ge41–H86": 1.55, "F83–H84": 3.67, "N85–H86": 3.52, "Ge49–Ge41": 3.65}, "stiff_vibrations_per_cm": [1649, 1663, 1990, 2100, 3429, 3547, 3556], "bonded_neighbours_Å": {"Ge41": "H86 1.55, Ge36 2.42, Ge56 2.43, Ge33 2.47", "Ge49": "F81 1.75, F80 1.75, F83 1.75, Ge42 2.45", "F83": "Ge49 1.75", "H84": "N85 1.02", "N85": "H88 1.01, H87 1.02, H84 1.02", "H86": "Ge41 1.55"}, "hirshfeld_charges_e": {"Ge41": 0.06, "Ge49": 0.46, "F83": -0.21, "H84": 0.08, "N85": -0.26, "H86": -0.08}, "gap_eV": {"r²SCAN+rVV10": 1.49, "HSE06-D3(BJ)": 1.86}, "dipole_e_Å": -0.14}, {"state": "the surface after the step", "is": "a minimum", "lengths_Å": {"Ge49–F83": 1.75, "Ge41–H86": 1.55, "Ge49–Ge41": 3.64}, "stiff_vibrations_per_cm": [1996, 2097], "bonded_neighbours_Å": {"Ge41": "H86 1.55, Ge36 2.42, Ge56 2.43, Ge33 2.47", "Ge49": "F81 1.73, F80 1.75, F83 1.75, Ge42 2.44", "F83": "Ge49 1.75", "H86": "Ge41 1.55"}, "hirshfeld_charges_e": {"Ge41": 0.05, "Ge49": 0.47, "F83": -0.21, "H86": -0.08}, "gap_eV": {"r²SCAN+rVV10": 1.48, "HSE06-D3(BJ)": 1.85}, "band_edges_from_the_vacuum_eV": {"r²SCAN+rVV10": {"highest_filled": -5.47, "lowest_empty": -3.99}, "HSE06-D3(BJ)": {"highest_filled": -5.67, "lowest_empty": -3.82}}, "dipole_e_Å": -0.4}, {"state": "the leaving gas", "is": "a molecule of NH₃", "lengths_Å": {"N85–H84": 1.01}, "stiff_vibrations_per_cm": [1661, 1665, 3447, 3569, 3570], "bonded_neighbours_Å": {"H84": "N85 1.01", "N85": "H84 1.01, H88 1.01, H87 1.01"}, "hirshfeld_charges_e": {"H84": 0.1, "N85": -0.3}, "homo_lumo_gap_eV": {"r²SCAN+rVV10": 6.21, "HSE06-D3(BJ)": 6.76}}]}, "structures": {"about": "Positions in Å of the reacting groups and the atoms that hold them, with the vacuum along +z. The minima and saddles are r²SCAN+rVV10's. The slab is periodic in its plane, so two bonded atoms may be printed a cell apart.", "the path's start": "Ge33 2.78 5.65 12.71; Ge36 5.71 2.86 12.51; Ge41 4.23 4.10 14.00; Ge42 7.20 7.09 13.97; Ge49 5.57 5.75 15.20; Ge56 3.39 2.23 15.32; F80 4.39 7.00 15.68; F81 5.95 5.24 16.85; F83 1.47 4.29 15.72; H84 2.01 4.77 16.48; N85 2.75 5.47 17.48; H86 3.52 4.91 17.84; H87 3.17 6.30 17.07; H88 2.17 5.74 18.26", "saddle 1": "Ge33 2.80 5.66 12.71; Ge36 5.70 2.90 12.54; Ge41 4.25 4.18 14.06; Ge42 7.12 7.03 14.03; Ge49 5.54 5.76 15.46; Ge56 3.31 2.27 15.27; F80 4.73 7.24 16.00; F81 6.78 5.26 16.66; F83 4.30 4.96 17.00; H84 4.87 4.09 17.61; N85 5.54 3.24 18.16; H86 5.28 2.30 17.87; H87 6.50 3.43 17.85; H88 5.49 3.32 19.17", "saddle 2": "Ge33 2.88 5.63 12.78; Ge36 5.67 2.87 12.56; Ge41 4.41 4.23 14.16; Ge42 7.22 7.20 13.93; Ge49 5.91 7.05 15.99; Ge56 3.30 2.29 15.17; F80 5.82 8.73 16.49; F81 6.76 6.36 17.37; F83 4.27 6.60 16.38; H84 4.38 4.35 17.62; N85 5.26 4.05 17.20; H86 5.11 4.36 15.73; H87 6.02 4.60 17.60; H88 5.40 3.06 17.37", "the path's end": "Ge33 2.83 5.66 12.73; Ge36 5.68 2.79 12.48; Ge41 4.27 4.09 13.97; Ge42 7.22 7.19 13.97; Ge49 5.76 6.81 15.91; Ge56 3.36 2.28 15.32; F80 5.76 8.38 16.67; F81 6.19 5.79 17.26; F83 4.02 6.58 15.86; H84 5.60 3.83 17.69; N85 5.60 2.81 17.69; H86 5.37 4.81 14.80; H87 6.49 2.53 18.09; H88 4.89 2.50 18.33"}, "run_times": ["search for the lowest product with the learned potential PET-MAD and D3(BJ), 3 runs (82 to 88 atoms): 185 to 347 s each on 16 vCPUs (AMD EPYC).", "relaxations with the learned potential PET-MAD and D3(BJ) (82 atoms): 164 s on 8 vCPUs (AMD EPYC).", "search for the step's paths with the learned potential PET-MAD and D3(BJ) (88 atoms): 1,947 s on 16 vCPUs (Intel Xeon).", "starts for a second search with the learned potential PET-MAD and D3(BJ) (88 atoms): 282 s on 8 vCPUs (AMD EPYC).", "searches for saddles and their ends with a learned potential, and not DFT (88 atoms): 84 s on one shared H100.", "single points on a second search's paths with the learned potential PET-MAD and D3(BJ) (88 atoms): 93 s on 4 vCPUs (AMD EPYC).", "first guesses at the step's saddles with the learned potential PET-MAD and D3(BJ) (84 atoms): 210 s on 16 vCPUs (AMD EPYC).", "relaxations with a learned potential, and not DFT (84 atoms): 11 s on one shared H100.", "checks of the proposed structures with the learned potential PET-MAD and D3(BJ) (84 atoms): 25 s on 8 vCPUs (AMD EPYC).", "single points of a molecule or a capped cluster in HSE06-D3(BJ), ωB97M-V, r²SCAN+rVV10, in a triple-zeta basis, in PySCF, 6 runs (20 to 26 atoms): 167 to 309 s each on 16 vCPUs (AMD EPYC).", "single points of a molecule or a capped cluster in HSE06-D3(BJ), ωB97M-V, r²SCAN+rVV10, in a triple-zeta basis, in PySCF, 3 runs (2 to 4 atoms): 8 to 16 s each on 8 vCPUs (AMD EPYC)."]}